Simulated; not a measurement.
{"material": "amorphous Si₀.₇Al₀.₃O₁.₈₅ on monolayer MoTe₂", "family": "amorphous insulators on monolayer channels", "design": {"channel": "MoTe2", "host": "Si", "guest": "Al", "share": 0.3, "nitrogen": 0}, "what": "one periodic stack of amorphous Si₀.₇Al₀.₃O₁.₈₅ and monolayer MoTe₂, with two interfaces", "formula": "Al16Mo12H8O104Si38Te24", "method": "A stack is periodic, with one perfect trigonal prismatic sheet of 12 formula units between the two faces of a film of the insulator. The film was melted and quenched alone by the learned potential PET-MAD, with every mass set to 25 u, and four hydrogens on each face, which extra anions balance (two H₂O in an oxide). Restraints kept it within 21 Å, the anions apart, and each hydrogen on an anion near its face. That potential, with D3's dispersion, laid the sheet on the film and set the stack's height. Then r²SCAN+rVV10 relaxed its atoms for up to about eight steps at Γ, and r²SCAN at one other k-point lined up the sheet and the film's middle by the potentials at their atoms. The insulator's edges are medians over 6 cells of the glass alone, which PET-MAD quenched and r²SCAN relaxed. They are from PBE0 with 1/ε∞ of exact exchange, in one snapshot of PET-MAD's zero-point and 300 K vibrations. The sheet is cut from the 2H crystal, as r²SCAN+rVV10 relaxes that. Its edges are the free sheet's in HSE06, each moved as spin–orbit coupling moves r²SCAN's. The code is our DFT code, but for the crystal, the spin–orbit shifts and the glass's ε∞, which are VASP's.", "check_against_measurements": {"summary": "This method failed its check, against 20 barriers for holes by photoemission on MoS₂ and WS₂ of one or more layers. A change of insulator was 1.31 eV off (root mean square), where 0.5 was allowed and predicting no change gives 1.28. The values were 1.0 eV off, and the worst, one each of TiO₂ and ZnO, 2.5 eV. Three changes of channel on silica were 0.95 eV off, against 0.57. Six conduction edges by internal photoemission were from 0.4 eV too low to 1.4 eV too high. These figures are from before hydrogen was tethered to the anions in the melt. The channel's gap, which the barrier for electrons subtracts, is unchecked, as are the density, the permittivity and the bonds.", "properties": {}}, "caveats": ["The barriers rest on the dipoles of the film's faces, which the potential and the assumed amount of hydrogen set, and the standard errors leave that out. The potential feels no long-range field, and nothing keeps a film unpolarised. So a stack's barriers are for the film's middle, between faces whose own can differ by 2 eV. An insulator that is grown on a sheet may meet it quite differently, and its screening of the sheet's gap isn't included.", "A stack has a gap if r²SCAN gives it over 0.3 eV at its one k-point. The others are averaged in, and the mean is unsound if they are the majority.", "By our own rule, a cell is partly crystallised if its cations' strongest Bragg peak is over half a perfect crystal's. Glassy ones have 0.15 to 0.4 of it, and some lie between.", "The hybrid's gaps of these glasses can miss those of real films by about 2 eV either way. Silica's is 9.9 eV against a measured 8.9 (Afanas'ev and Stesmans, 2000).", "The quick quench leaves defects in some films, such as molecules of water, or silicon with under four anions."], "against_photoemission": "This very pair wasn't compared. In the check's SiO₂ on multilayer MoTe₂, the insulator's conduction edge over the channel's valence edge is 0.28 eV below one group's measured value. This design may miss by another amount.", "this_stack": {"electron_barrier_ev": 1.461, "hole_barrier_ev": 6.104, "r2scan_gap_at_one_k_point_ev": 1.524}, "mean_of_all_stacks": {"electron_barrier_ev": 2.535, "hole_barrier_ev": 5.03, "percent_with_a_gap": 100.0}, "partly_crystallised": false, "strongest_bragg_peak_of_the_cations": 0.277, "closest_pair_across_without_hydrogen": {"atoms": "Te–O", "angstrom": 2.97}, "hydrogens_on_no_anion": 0, "oxygens_with_two_or_more_hydrogens": 1, "silicons_with_under_four_anions": 0, "quench_ps": 13.8, "structure_from_learned_potential": {"lattice_angstrom": [[12.271, 0.0, 0.0], [-6.135, 10.627, 0.0], [0.0, 0.0, 28.102]], "sites_fractional": [["Mo", 0.1675, 0.6544, 0.0554], ["Te", 0.8336, 0.3211, 0.9913], ["Te", 0.834, 0.3194, 0.1197], ["Mo", 0.3339, 0.9882, 0.0551], ["Te", 1.0, 0.6537, 0.9918], ["Te", 0.0023, 0.656, 0.1196], ["Mo", 0.1668, 0.1549, 0.0545], ["Te", 0.8336, 0.8193, 0.9909], ["Te", 0.8335, 0.8209, 0.119], ["Mo", 0.3344, 0.4888, 0.0545], ["Te", 0.9975, 0.1534, 0.9914], ["Te", 0.9987, 0.1532, 0.1179], ["Mo", 0.5006, 0.8212, 0.0553], ["Te", 0.1667, 0.4877, 0.9908], ["Te", 0.1675, 0.4872, 0.1188], ["Mo", 0.5015, 0.3202, 0.0553], ["Te", 0.1665, 0.9872, 0.9911], ["Te", 0.1674, 0.9895, 0.1189], ["Mo", 0.6672, 0.6535, 0.0554], ["Te", 0.3356, 0.322, 0.991], ["Te", 0.3353, 0.3225, 0.1175], ["Mo", 0.8319, 0.9863, 0.0549], ["Te", 0.5014, 0.6548, 0.991], ["Te", 0.5002, 0.654, 0.1191], ["Mo", 0.667, 0.154, 0.0552], ["Te", 0.3337, 0.8207, 0.9913], ["Te", 0.334, 0.8217, 0.1192], ["Mo", 0.8355, 0.4871, 0.0566], ["Te", 0.5007, 0.1541, 0.9909], ["Te", 0.5006, 0.1538, 0.1193], ["Mo", 0.0007, 0.8214, 0.0554], ["Te", 0.6698, 0.4849, 0.9931], ["Te", 0.6672, 0.4873, 0.1196], ["Mo", 1.0, 0.3211, 0.0551], ["Te", 0.6661, 0.987, 0.9908], ["Te", 0.6669, 0.9874, 0.1191], ["O", 0.5167, 0.1809, 0.6664], ["O", 0.7352, 0.6312, 0.8195], ["Si", 0.0821, 0.1486, 0.2544], ["O", 0.0637, 0.7396, 0.6102], ["O", 0.9185, 0.3203, 0.5312], ["O", 0.9316, 0.6694, 0.4489], ["Si", 0.061, 0.0818, 0.7781], ["Si", 0.3293, 0.2219, 0.521], ["O", 0.1484, 0.935, 0.338], ["O", 0.6197, 0.3908, 0.8458], ["Si", 0.5219, 0.933, 0.4757], ["Si", 0.7406, 0.7704, 0.6832], ["Al", 0.6594, 0.3035, 0.8066], ["O", 0.3952, 0.6588, 0.8568], ["O", 0.046, 0.245, 0.3853], ["Si", 0.9238, 0.8535, 0.5412], ["Al", 0.638, 0.8851, 0.3488], ["O", 0.4379, 0.8434, 0.4336], ["O", 0.229, 0.4406, 0.3324], ["O", 0.4154, 0.6136, 0.2575], ["O", 0.6819, 0.8621, 0.6767], ["O", 0.6011, 0.5229, 0.7479], ["O", 0.7023, 0.026, 0.3772], ["O", 0.5202, 0.1111, 0.5804], ["Si", 0.7431, 0.6296, 0.762], ["O", 0.8949, 0.4232, 0.6997], ["Si", 0.966, 0.64, 0.5717], ["O", 0.2791, 0.6776, 0.7182], ["O", 0.8755, 0.8418, 0.6575], ["O", 0.471, 0.3565, 0.6873], ["O", 0.0434, 0.5775, 0.5431], ["Si", 0.4739, 0.234, 0.7109], ["O", 0.2602, 0.7835, 0.3694], ["Si", 0.6783, 0.1281, 0.4031], ["Si", 0.3727, 0.7627, 0.3861], ["Si", 0.4291, 0.7726, 0.8171], ["O", 0.6784, 0.7759, 0.3759], ["O", 0.8988, 0.7099, 0.5478], ["O", 0.478, 0.5008, 0.8371], ["O", 0.859, 0.493, 0.5877], ["O", 0.3297, 0.1108, 0.7214], ["Si", 0.114, 0.0431, 0.3443], ["O", 0.0466, 0.245, 0.2767], ["Si", 0.1441, 0.252, 0.8559], ["Al", 0.318, 0.7235, 0.6564], ["Si", 0.8683, 0.3169, 0.6612], ["O", 0.4466, 0.5321, 0.3547], ["Si", 0.9388, 0.197, 0.5239], ["O", 0.525, 0.5315, 0.4451], ["O", 0.2072, 0.5858, 0.6306], ["O", 0.4852, 0.7422, 0.7707], ["O", 0.987, 0.8968, 0.4888], ["O", 0.1471, 0.8961, 0.4351], ["O", 0.0964, 0.9884, 0.7501], ["O", 0.1484, 0.9464, 0.6625], ["Al", 0.5799, 0.6087, 0.393], ["O", 0.026, 0.1563, 0.7388], ["O", 0.0244, 0.2321, 0.4741], ["Al", 0.3737, 0.6075, 0.741], ["Al", 0.1507, 0.2298, 0.4304], ["O", 0.848, 0.5972, 0.7414], ["O", 0.2435, 0.3976, 0.8676], ["O", 0.0205, 0.4503, 0.4171], ["O", 0.561, 0.2629, 0.756], ["O", 0.4532, 0.3546, 0.5112], ["O", 0.4634, 0.2904, 0.424], ["O", 0.4654, 0.7734, 0.6356], ["Al", 0.0143, 0.9643, 0.6404], ["O", 0.7701, 0.7618, 0.7393], ["Si", 0.3497, 0.226, 0.2823], ["O", 0.6007, 0.8725, 0.4992], ["O", 0.3189, 0.617, 0.4024], ["O", 0.7918, 0.8524, 0.5373], ["Si", 0.8056, 0.7593, 0.3647], ["Si", 0.5328, 0.4078, 0.4611], ["Al", 0.8763, 0.9267, 0.2887], ["O", 0.6469, 0.6234, 0.665], ["O", 0.9499, 0.3712, 0.3296], ["O", 0.7398, 0.2545, 0.6307], ["O", 0.2021, 0.8498, 0.7399], ["Al", 0.2313, 0.9019, 0.3798], ["O", 0.8303, 0.7762, 0.309], ["O", 0.0706, 0.1346, 0.6499], ["Al", 0.9773, 0.2955, 0.4287], ["O", 0.1513, 0.1722, 0.9015], ["O", 0.4203, 0.5424, 0.6972], ["O", 0.2662, 0.9503, 0.5768], ["O", 0.3704, 0.1561, 0.2374], ["O", 0.8052, 0.0739, 0.5142], ["Si", 0.9474, 0.4379, 0.5655], ["O", 0.6798, 0.4503, 0.4647], ["Si", 0.1929, 0.8674, 0.6229], ["Al", 0.2554, 0.0691, 0.4439], ["O", 0.3683, 0.3619, 0.2696], ["O", 0.8213, 0.4015, 0.789], ["O", 0.0059, 0.1657, 0.5642], ["Si", 0.9068, 0.4044, 0.3785], ["O", 0.9376, 0.0103, 0.8125], ["O", 0.3603, 0.1055, 0.5081], ["O", 0.3534, 0.0474, 0.4033], ["O", 0.0217, 0.9482, 0.5798], ["O", 0.7719, 0.0865, 0.7915], ["O", 0.8939, 0.2041, 0.6772], ["O", 0.6753, 0.9363, 0.5886], ["O", 0.4781, 0.8001, 0.3456], ["O", 0.2232, 0.1773, 0.4772], ["Al", 0.1466, 0.2209, 0.593], ["O", 0.7282, 0.613, 0.3842], ["O", 0.1265, 0.3639, 0.6823], ["Si", 0.615, 0.5172, 0.8495], ["Si", 0.3541, 0.5156, 0.8364], ["O", 0.8249, 0.4687, 0.379], ["O", 0.267, 0.2021, 0.5716], ["O", 0.1686, 0.1131, 0.3959], ["O", 0.1732, 0.2042, 0.2081], ["Si", 0.1483, 0.4405, 0.6323], ["Si", 0.9048, 0.5031, 0.75], ["Si", 0.7189, 0.9316, 0.5356], ["Al", 0.7958, 0.5437, 0.4251], ["Si", 0.0283, 0.2137, 0.6885], ["Si", 0.2046, 0.9755, 0.7214], ["O", 0.8218, 0.2547, 0.4108], ["O", 0.9759, 0.0184, 0.3345], ["Si", 0.3086, 0.49, 0.3839], ["Si", 0.2022, 0.7208, 0.7567], ["O", 0.4268, 0.936, 0.5152], ["O", 0.9723, 0.7687, 0.8765], ["O", 0.268, 0.3851, 0.423], ["O", 0.1751, 0.1894, 0.8096], ["O", 0.7274, 0.9248, 0.2926], ["Si", 0.5916, 0.1384, 0.6327], ["Si", 0.8735, 0.0932, 0.8315], ["O", 0.6051, 0.1807, 0.3731], ["Al", 0.061, 0.3224, 0.3294], ["Si", 0.9931, 0.8172, 0.4443], ["O", 0.6466, 0.5794, 0.9034], ["O", 0.199, 0.3804, 0.5951], ["O", 0.9232, 0.8411, 0.3991], ["Si", 0.3976, 0.0256, 0.5477], ["O", 0.9992, 0.2246, 0.8486], ["O", 0.1876, 0.1418, 0.2959], ["Si", 0.5307, 0.5085, 0.6971], ["O", 0.9874, 0.3924, 0.6178], ["O", 0.5929, 0.0176, 0.6543], ["Al", 0.4743, 0.195, 0.3805], ["Si", 0.6604, 0.0514, 0.8333], ["O", 0.7632, 0.0449, 0.8731], ["O", 0.53, 0.9145, 0.8353], ["O", 0.6335, 0.165, 0.8362], ["Al", 0.372, 0.4911, 0.2951], ["O", 0.4205, 0.2207, 0.3276], ["Si", 0.6015, 0.8938, 0.6393], ["O", 0.6133, 0.0743, 0.455], ["O", 0.2894, 0.7585, 0.8042], ["O", 0.2883, 0.8456, 0.6525], ["O", 0.9679, 0.0117, 0.2405], ["O", 0.0579, 0.6021, 0.7604], ["O", 0.2923, 0.4984, 0.7848], ["H", 0.4444, 0.6133, 0.2258], ["H", 0.3178, 0.1452, 0.2103], ["H", 0.2387, 0.291, 0.212], ["H", 0.7254, 0.9928, 0.2761], ["H", 0.1223, 0.0852, 0.8944], ["H", 0.0089, 0.7182, 0.8678], ["H", 0.6494, 0.6591, 0.904], ["H", 0.8931, 0.7308, 0.8593]]}, "structure_after_r2scan": {"lattice_angstrom": [[12.271, 0.0, 0.0], [-6.135, 10.627, 0.0], [0.0, 0.0, 28.102]], "sites_fractional": [["Mo", 0.1751, 0.6392, 0.0581], ["Te", 0.8394, 0.3055, 0.9934], ["Te", 0.8404, 0.3031, 0.1225], ["Mo", 0.3388, 0.9712, 0.0575], ["Te", 0.0066, 0.6376, 0.9948], ["Te", 0.0083, 0.6404, 0.1219], ["Mo", 0.1734, 0.1389, 0.0566], ["Te", 0.8392, 0.8029, 0.9931], ["Te", 0.839, 0.8035, 0.1219], ["Mo", 0.3387, 0.4715, 0.0566], ["Te", 0.0023, 0.1366, 0.994], ["Te", 0.0027, 0.1364, 0.1192], ["Mo", 0.5063, 0.8079, 0.0583], ["Te", 0.1726, 0.4731, 0.9929], ["Te", 0.1738, 0.471, 0.1216], ["Mo", 0.5094, 0.3052, 0.0573], ["Te", 0.1727, 0.972, 0.9932], ["Te", 0.1735, 0.9743, 0.1214], ["Mo", 0.6744, 0.6367, 0.0577], ["Te", 0.3422, 0.3057, 0.9926], ["Te", 0.3433, 0.3069, 0.119], ["Mo", 0.8344, 0.967, 0.0573], ["Te", 0.5069, 0.6411, 0.9947], ["Te", 0.5056, 0.6374, 0.1208], ["Mo", 0.674, 0.138, 0.0578], ["Te", 0.34, 0.8051, 0.9935], ["Te", 0.3394, 0.8063, 0.1223], ["Mo", 0.8405, 0.47, 0.0592], ["Te", 0.5071, 0.1374, 0.9933], ["Te", 0.5064, 0.1377, 0.1213], ["Mo", 0.0069, 0.8069, 0.0578], ["Te", 0.6767, 0.4692, 0.9946], ["Te", 0.6736, 0.4713, 0.1225], ["Mo", 0.0058, 0.3065, 0.0572], ["Te", 0.6711, 0.9713, 0.993], ["Te", 0.6728, 0.9721, 0.1224], ["O", 0.5131, 0.1836, 0.6645], ["O", 0.7314, 0.6335, 0.8188], ["Si", 0.0823, 0.1535, 0.2536], ["O", 0.063, 0.7417, 0.6102], ["O", 0.9183, 0.3243, 0.5307], ["O", 0.9328, 0.673, 0.4494], ["Si", 0.0554, 0.0803, 0.7763], ["Si", 0.3299, 0.2255, 0.5211], ["O", 0.1462, 0.9391, 0.3386], ["O", 0.6212, 0.3936, 0.8431], ["Si", 0.5217, 0.9359, 0.4751], ["Si", 0.739, 0.7724, 0.6826], ["Al", 0.6583, 0.3041, 0.805], ["O", 0.3886, 0.6534, 0.8555], ["O", 0.0489, 0.2519, 0.3846], ["Si", 0.9237, 0.8579, 0.5423], ["Al", 0.6356, 0.8862, 0.3472], ["O", 0.4371, 0.8469, 0.4331], ["O", 0.2304, 0.4465, 0.3321], ["O", 0.4291, 0.6267, 0.2607], ["O", 0.6846, 0.868, 0.6752], ["O", 0.5959, 0.5266, 0.7466], ["O", 0.6974, 0.0261, 0.3763], ["O", 0.5199, 0.1134, 0.5796], ["Si", 0.7384, 0.6307, 0.7617], ["O", 0.894, 0.4281, 0.6978], ["Si", 0.9645, 0.6431, 0.5718], ["O", 0.2747, 0.6766, 0.7177], ["O", 0.8741, 0.841, 0.6566], ["O", 0.4679, 0.3592, 0.686], ["O", 0.0426, 0.5819, 0.5426], ["Si", 0.4719, 0.2374, 0.7096], ["O", 0.2598, 0.7887, 0.3691], ["Si", 0.6768, 0.1301, 0.4023], ["Si", 0.3709, 0.7657, 0.3857], ["Si", 0.4255, 0.7693, 0.8169], ["O", 0.6779, 0.7795, 0.376], ["O", 0.8968, 0.7134, 0.5487], ["O", 0.4766, 0.5006, 0.8372], ["O", 0.8577, 0.4955, 0.587], ["O", 0.3282, 0.1136, 0.7206], ["Si", 0.1119, 0.0474, 0.3442], ["O", 0.0464, 0.2495, 0.2762], ["Si", 0.1381, 0.2429, 0.8544], ["Al", 0.3182, 0.725, 0.6567], ["Si", 0.8667, 0.3204, 0.6601], ["O", 0.4474, 0.5378, 0.356], ["Si", 0.9391, 0.201, 0.5233], ["O", 0.5281, 0.5381, 0.4466], ["O", 0.2083, 0.5884, 0.6295], ["O", 0.4799, 0.7387, 0.7698], ["O", 0.9887, 0.9002, 0.4901], ["O", 0.1462, 0.8999, 0.4351], ["O", 0.0909, 0.9885, 0.7466], ["O", 0.1492, 0.949, 0.6616], ["Al", 0.5804, 0.6129, 0.3939], ["O", 0.0188, 0.1547, 0.7373], ["O", 0.0243, 0.2356, 0.4735], ["Al", 0.3678, 0.6039, 0.741], ["Al", 0.1517, 0.2351, 0.4298], ["O", 0.8415, 0.5962, 0.7403], ["O", 0.2401, 0.388, 0.8667], ["O", 0.0171, 0.4527, 0.4183], ["O", 0.5621, 0.2671, 0.7536], ["O", 0.454, 0.3582, 0.5118], ["O", 0.468, 0.2985, 0.4243], ["O", 0.4659, 0.7774, 0.6354], ["Al", 0.0135, 0.966, 0.6414], ["O", 0.7675, 0.7635, 0.7385], ["Si", 0.3485, 0.2302, 0.2829], ["O", 0.6016, 0.876, 0.4981], ["O", 0.3154, 0.6201, 0.4026], ["O", 0.7921, 0.8577, 0.5376], ["Si", 0.8059, 0.7636, 0.3656], ["Si", 0.5351, 0.4137, 0.4622], ["Al", 0.877, 0.9287, 0.2886], ["O", 0.6427, 0.6267, 0.664], ["O", 0.9532, 0.3793, 0.33], ["O", 0.7385, 0.2577, 0.6293], ["O", 0.2022, 0.8527, 0.7391], ["Al", 0.2314, 0.9072, 0.3795], ["O", 0.8345, 0.7798, 0.3105], ["O", 0.0684, 0.1365, 0.6493], ["Al", 0.9772, 0.2984, 0.4278], ["O", 0.1347, 0.1515, 0.897], ["O", 0.4145, 0.543, 0.6953], ["O", 0.2649, 0.9515, 0.5759], ["O", 0.3711, 0.1586, 0.2396], ["O", 0.8053, 0.0782, 0.5135], ["Si", 0.9476, 0.4419, 0.565], ["O", 0.6822, 0.4563, 0.4666], ["Si", 0.193, 0.8695, 0.6226], ["Al", 0.2525, 0.0717, 0.4439], ["O", 0.371, 0.3677, 0.272], ["O", 0.8202, 0.4004, 0.7871], ["O", 0.0059, 0.1688, 0.5634], ["Si", 0.9059, 0.408, 0.3787], ["O", 0.9306, 0.0079, 0.8096], ["O", 0.3602, 0.1087, 0.5081], ["O", 0.3526, 0.0523, 0.404], ["O", 0.0221, 0.9526, 0.5806], ["O", 0.7669, 0.0854, 0.7887], ["O", 0.8923, 0.2071, 0.6749], ["O", 0.6724, 0.9425, 0.5875], ["O", 0.4757, 0.801, 0.3454], ["O", 0.2248, 0.1828, 0.4771], ["Al", 0.1454, 0.2219, 0.5929], ["O", 0.7287, 0.6174, 0.3856], ["O", 0.1245, 0.3661, 0.6819], ["Si", 0.6145, 0.5183, 0.8499], ["Si", 0.3494, 0.5094, 0.8364], ["O", 0.8231, 0.4713, 0.3798], ["O", 0.2671, 0.2048, 0.5717], ["O", 0.1667, 0.1165, 0.3963], ["O", 0.1766, 0.2065, 0.209], ["Si", 0.1485, 0.443, 0.632], ["Si", 0.9016, 0.5052, 0.7489], ["Si", 0.7186, 0.9362, 0.5352], ["Al", 0.7962, 0.5475, 0.4259], ["Si", 0.0255, 0.2156, 0.6877], ["Si", 0.2036, 0.978, 0.7208], ["O", 0.8214, 0.2555, 0.4094], ["O", 0.9723, 0.0202, 0.3359], ["Si", 0.3083, 0.4946, 0.3839], ["Si", 0.1995, 0.7218, 0.7562], ["O", 0.4266, 0.9382, 0.5148], ["O", 0.0047, 0.87, 0.868], ["O", 0.2695, 0.39, 0.4231], ["O", 0.1718, 0.188, 0.8061], ["O", 0.7249, 0.921, 0.2918], ["Si", 0.5904, 0.1417, 0.632], ["Si", 0.869, 0.0932, 0.829], ["O", 0.6041, 0.1848, 0.3735], ["Al", 0.0624, 0.3282, 0.3283], ["Si", 0.9929, 0.8208, 0.4452], ["O", 0.6458, 0.5747, 0.9039], ["O", 0.1969, 0.3812, 0.5947], ["O", 0.92, 0.8456, 0.4015], ["Si", 0.397, 0.0276, 0.5472], ["O", 0.9964, 0.2238, 0.8446], ["O", 0.1855, 0.147, 0.2969], ["Si", 0.5267, 0.5111, 0.6959], ["O", 0.9874, 0.3969, 0.6169], ["O", 0.5924, 0.022, 0.6544], ["Al", 0.4738, 0.1999, 0.3811], ["Si", 0.6563, 0.0501, 0.8312], ["O", 0.7595, 0.0462, 0.8705], ["O", 0.5267, 0.9121, 0.8336], ["O", 0.6281, 0.163, 0.833], ["Al", 0.3757, 0.4981, 0.2953], ["O", 0.4145, 0.2211, 0.3292], ["Si", 0.6016, 0.8985, 0.639], ["O", 0.6134, 0.0775, 0.4547], ["O", 0.2861, 0.757, 0.8034], ["O", 0.2888, 0.8473, 0.6515], ["O", 0.9708, 0.0144, 0.2418], ["O", 0.0543, 0.6051, 0.7587], ["O", 0.2892, 0.4932, 0.7842], ["H", 0.4403, 0.6263, 0.2269], ["H", 0.3318, 0.1563, 0.2096], ["H", 0.23, 0.2962, 0.205], ["H", 0.7015, 0.9571, 0.266], ["H", 0.0988, 0.063, 0.8892], ["H", 0.0188, 0.8022, 0.8773], ["H", 0.6087, 0.6257, 0.9118], ["H", 0.9212, 0.8241, 0.8545]]}, "definitions": "The barrier for holes is the channel's valence edge less the insulator's, and that for electrons is the insulator's conduction edge less the channel's. By our own rule, the glass's valence edge passes over one filled level for every 20 anions, which in oxides usually puts it 0.2 to 0.7 eV under the highest, and with nitrogen can put it further. Its conduction edge passes over up to as many empty levels that are spread over fewer than ten atoms.", "run_times": ["r²SCAN and HSE06 on the channel in our DFT code, 2 runs (3 to 12 atoms): 17 to 235 s each on 16 vCPUs (AMD EPYC, Intel Xeon).", "melt, quench and vibrations of the glass with PET-MAD, 6 runs (114 atoms): 998 to 3,211 s each on 4 vCPUs (AMD EPYC, Intel Xeon).", "r²SCAN relaxation of the glass in our DFT code, 6 runs (114 atoms): 89 to 119 s each on 16 vCPUs (AMD EPYC).", "levels of the glass in our DFT code, once with HSE06 and twice with dielectric-dependent PBE0, 6 runs (114 atoms): 182 to 553 s each on 16 vCPUs (AMD EPYC).", "melt and quench of the film with PET-MAD, 16 runs (166 atoms): 1,006 to 2,527 s each on 4 vCPUs (AMD EPYC, Intel Xeon).", "relaxation of the sheet on the film with PET-MAD and D3, 16 runs (202 atoms): 273 to 831 s each on 4 vCPUs (AMD EPYC, Intel Xeon).", "r²SCAN+rVV10 relaxation of the stack in our DFT code, 16 runs (202 atoms): 99 to 163 s each on 16 vCPUs (AMD EPYC, Intel Xeon)."]}